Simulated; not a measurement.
{"formula": "MgNiCoF6", "space_group": "P-31c", "property": "relaxed structure and formation energy", "method": {"name": "r²SCAN+U (U = 2.4 eV on Ni and 2.3 eV on Co)", "program": "dft", "known_error": "On oxides and halides with a U in our tests, it missed measured formation enthalpies by 0.03 eV per atom and volumes by 1% on average. Its competing phases and elements may have used one too. Put on one zero, their energies agreed within 0.13 meV per atom in nine of ten, but about one magnetic run in fifty ended in another state."}, "notes": ["A learned potential took the relaxation's first steps, and DFT finished it. No distortion of lower symmetry was looked for, except any that an order of spins or orbitals brings, so the crystal may be unstable against one.", "The hull is built from a list of measured and predicted phases of these elements, in the same method. Most of those were relaxed by a learned potential and then loosely by DFT, which in a few left the potential's cell as it was.", "The energies of the metals with a U, and of O₂, F₂ and Cl₂, each have a shift that is fitted to measured formation enthalpies.", "In our tests on fluorides of Cr and Co, the method favoured the metal's higher valence by about 0.2 eV per metal atom, which bears on the energy above the hull.", "The formation energy is relative to hcp Mg, Ni's fitted energy, Co's fitted energy and F₂'s fitted energy.", "Our list of phases has no other structure of this formula, so none was compared.", "In our tests on five chlorides and bromides, the gap in r²SCAN with a U was up to 1.5 eV too narrow. We have tested no fluoride, whose gap may be several eV too narrow.", "r²SCAN+U can choose the wrong magnetic order, or give one to a crystal that really has none."], "caution": "Some of these results are doubtful; see the notes after them.", "values": {"formation_energy_eV_per_atom": -2.8, "energy_above_hull_meV_per_atom": 40, "band_gap_eV": 4.06, "gap_is_direct": true, "least_direct_gap_eV": 4.06, "density_g_per_cm3": 4.3, "volume_Å3_per_atom": 10.97, "magnetic_order": "ferrimagnetic", "kind_of_order_is_decided_in_this_method": true, "net_moment_μB_per_formula_unit": 1.0, "dimensions_of_bonding": 3, "is_polar": false, "nearest_neighbours_Å": {"Mg–F": 1.98, "Ni–F": 2.03, "Co–F": 2.04}, "neighbours": {"Mg": "6 F at 1.98 Å [MgF₆ octahedron, angles 85 to 94°]", "Ni": "6 F at 2.03 Å [NiF₆ octahedron]", "Co": "6 F at 2.04 Å [CoF₆ octahedron, angles 84 to 96°]", "F": "1 Mg at 1.98 Å, 1 Ni at 2.03 Å and 1 Co at 2.04 Å"}, "shortest_distances_of_other_pairs_Å": {"Mg–Co": 2.95, "Mg–Ni": 3.67, "Ni–Co": 3.67}, "lowest_mixture_of_other_formulas": [{"formula": "CoF2", "space_group": "P4_2/mnm", "share_of_atoms": 0.333, "formation_energy_eV_per_atom": -2.363, "structure_is_from": "the Materials Project"}, {"formula": "MgF2", "space_group": "P4_2/mnm", "share_of_atoms": 0.333, "formation_energy_eV_per_atom": -3.849, "structure_is_from": "the Materials Project"}, {"formula": "NiF2", "space_group": "P4_2/mnm", "share_of_atoms": 0.333, "formation_energy_eV_per_atom": -2.309, "structure_is_from": "the Materials Project"}], "energy_above_that_mixture_meV_per_atom": 40}, "structure": {"cell": {"a": 5.116, "c": 8.71}, "sites": [["Mg", "2c", "1/3", "2/3", 0.25], ["Ni", "2b", 0, 0, 0], ["Co", "2d", "2/3", "1/3", 0.25], ["F", "12i", 0.0091, 0.3363, 0.1285]], "relaxed_in": "r²SCAN+U (U = 2.4 eV on Ni and 2.3 eV on Co)", "before_relaxation": {"source": "a calculated one from the Alexandria database", "space_group": "P-31c", "cell": {"a": 5.166, "c": 8.865}, "sites": [["Mg", "2c", "1/3", "2/3", 0.25], ["Ni", "2b", 0, 0, 0], ["Co", "2d", "2/3", "1/3", 0.25], ["F", "12i", 0.0076, 0.3359, 0.1288]]}}, "notes_on_the_results": {"notes": ["Through its 6 F, Mg shares edges with 3 Co, and corners with 6 Ni. Through its 6 F, Ni shares corners with 6 Mg and 6 Co. Through its 6 F, Co shares edges with 3 Mg, and corners with 6 Ni.", "Occupations of the d shells' natural orbitals, out of 1 for each spin, with U = 2.3 eV on Co and 2.4 eV on Ni: Ni, majority 1.00 × 5 and minority 1.00 × 3, 0.09 × 2; Co, majority 1.00 × 5 and minority 1.00 × 2, 0.09 × 2, 0.03.", "The electrons with a U may settle in several states, and this is the lowest that a search found in this cell.", "The band gap is direct, at Γ. Both edges of the gap belong to the minority spin. The valence bands are as high at M, to within 0.01 eV."]}, "run_times": {"relaxation_and_ground_state": ["The learned potential PET-OMat, first guess at the structure, which DFT may not use (18 atoms): 11 s on 4 vCPUs (AMD EPYC).", "r²SCAN+U single point, 11 runs (18 atoms, 48 k-points): from 6 s (light settings) to 15 s (spin-polarised, light settings) on 4 vCPUs (AMD EPYC), summing to 2.0 min.", "r²SCAN+U single point, 6 runs (spin-polarised): from 8 s to 23 s (both of those: 36 atoms, 24 k-points, light settings) on 16 vCPUs, summing to 87 s.", "r²SCAN+U search for the lowest filling of the orbitals, 2 runs (18 atoms, 18 k-points, spin-polarised, light settings): 10 to 45 s each on 4 vCPUs (AMD EPYC).", "r²SCAN+U relaxation (18 atoms, 48 k-points, spin-polarised, 5 steps): 11 s on 16 vCPUs (AMD EPYC).", "r²SCAN+U single point with band energies, 2 runs (18 atoms, 320 k-points, spin-polarised): 13 s (bands at 9 k-points) and 23 s (bands at 51 k-points) on 16 vCPUs (AMD EPYC).", "Together these used 48 vCPU-minutes."]}}